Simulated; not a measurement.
{"property": "adsorption energy", "adsorbate": "SiMe3(NMe2)", "adsorbate_name": "(dimethylamino)trimethylsilane", "adsorbate_formula": "C5H15NSi", "surface": "bare α-Al₂O₃(1-102)", "series": ["Adsorption of SiMe3(NMe2) on bare Al₂O₃, changing its form and face", "Adsorption of SiMe3(NMe2) on α-Al₂O₃(1-102), changing how the surface is ended"], "definition": "The energy of the slab with one adsorbate, less those of the relaxed clean slab and the free adsorbate, so that a negative one means binding. It has no zero-point, thermal or spin–orbit term.", "method": "Plane-wave PAW DFT, with a dipole correction and Gaussian smearing of 0.01 eV, extrapolated to none. r²SCAN+rVV10 relaxed the slabs at a cutoff of 570 eV with the Γ point. rev-vdW-DF2, RPBE-D3, HSE06-D3 and ωB97M-V are self-consistent single points on those structures, at 510 eV (570 for ωB97M-V). D3 is the dftd3 library's, with zero damping for RPBE and Becke–Johnson damping for HSE06. The free adsorbate is in a box, at Γ, relaxed from a conformer that the learned potential OrbMol chose. The DFT code's cutoffs are the middle of a smooth edge, and its single points have its search for lower electronic states. The slab's runs have no spin, and that with the adsorbate was tested for a magnetic state.", "slab": "The slab was cut from the bulk crystal, with 3 layers of five planes, of which the lowest is held. Its back is bare and relaxed. Its cell has 90 O and 60 Al, and one adsorbate on one side, which is 0.82 per nm².", "search": "The learned potential PET-MAD with D3 and another learned potential proposed poses from 240 starts and 48 further moves. DFT took a few steps in 10 trials, and went on to relax 4. The search was for the whole molecule, and didn't look for its reactions, whose products may lie much lower. Starts were put in contact, so a barrier may lie between the gas and a structure here.", "known_errors": "Against 25 measured energies of small molecules on bare MgO, TiO₂ and ZnO, r²SCAN+rVV10 passed our check. It missed them by 0.12 eV on average (20% of their mean), always binding too strongly, and changes between like cases by 0.08 eV (23%). The other methods' errors in the energies were 9% in rev-vdW-DF2, 17% in RPBE-D3, 24% in HSE06-D3 and 19% in ωB97M-V. None of those adsorbates had Si, so this case counts as unchecked. In 76 adsorptions of molecules on silicon and, less often, its oxide and nitride, mostly weak ones, the mean differences from our values corrected to CCSD(T) were 8% (0.05 eV) for r²SCAN+rVV10, 10% for rev-vdW-DF2, 12% for ωB97M-V, 15% for RPBE-D3 and 17% for HSE06-D3. In 70 random cases, two searches that were at least as thorough as this one differed by over 0.05 eV in five (by up to 1.2 eV, or about 50%), and in a sixth only one of them found a minimum with the molecule whole. So a lower structure is missed in a few per cent or more. In 25 cases, 1.3 to 2 times the area moved the energy by 0.02 eV on average (1%), and 0.19 at most. In 27 cases on nine crystalline faces, a slab half as thick again moved it by 0.01 eV on average (1%) and 0.08 at most, but on rutile TiO₂(110) the thickness moved it by up to 0.3 eV (12%).", "adsorption_energy_eV": {"r²SCAN+rVV10": -1.79, "rev-vdW-DF2": -1.54, "RPBE-D3": -1.61, "HSE06-D3": -1.9, "ωB97M-V": -1.93}, "agreement": "The 5 functionals agree on the sign. They span 0.39 eV, or 22% of r²SCAN+rVV10's value.", "log10_of_the_desorption_rate_per_s": {"about": "Only an estimate, which takes the binding energy for the barrier. Its prefactor of 1e16 per second is assumed, and could be off by two or three powers of ten. Each 0.1 eV of error in the energy is about another, and r²SCAN+rVV10 mostly binds too strongly, so the true rate is probably higher, and may lie outside the range. A reaction may come first.", "150 °C": {"r²SCAN+rVV10": -5, "range_over_the_functionals": [-7, -2]}, "300 °C": {"r²SCAN+rVV10": 0, "range_over_the_functionals": [-1, 2]}}, "in_r²SCAN+rVV10": {"geometry": {"about": "A bond here is a distance within 0.4 Å of the sum of two covalent radii, or 0.3 Å with H.", "binding": "Its N is bonded to 1 Al of the surface.", "bonds_to_the_surface": {"adsorbate N (which had bonds to 2 C and 1 Si) to surface Al (which had bonds to 5 O)": {"ang": [2.06], "bond_index_ICOBI": [0.41]}}, "height_of_its_lowest_N_over_the_outermost_O_ang": 1.83, "its_most_changed_bonds_free_and_adsorbed_ang": {"Si–N": [[1.735, 1.846]], "C–N": [[1.449, 1.494], [1.449, 1.489]], "Si–C": [[1.877, 1.864], [1.869, 1.88], [1.869, 1.873]]}, "angles_free_and_adsorbed_deg": {"at its bonded N": [[111.6, 120.0, 120.1], [106.3, 108.2, 110.4]]}, "largest_move_in_the_slab_but_for_H_ang": {"Al": 0.24}, "shortest_distance_to_its_periodic_images_ang": 5.18}, "parts_of_the_energy_eV": {"straining_the_slab": 0.4, "straining_the_adsorbate": 0.49, "between_its_periodic_images_without_the_slab": -0.01, "joining_the_two_in_those_shapes": -2.67}, "rVV10's_term_within_the_whole_eV": -0.61, "bader_charges_e": {"net_on_the_adsorbate's_atoms": -0.02, "at_its_closest_bonds_before_and_after": {"adsorbate N (which had bonds to 2 C and 1 Si)": [-1.51, -1.53], "surface Al (which had bonds to 5 O)": [2.58, 2.58]}}, "dipole_of_the_free_adsorbate_debye": 0.21, "shift_of_the_vacuum_level_on_adsorption_eV": -0.86, "other_relaxed_structures": [{"binding": "Its N is bonded to 1 Al of the surface.", "closest_bonds": ["adsorbate N (which had bonds to 2 C and 1 Si) to surface Al (which had bonds to 5 O), 2.07 Å"], "energy_from_the_same_zero_eV": -1.66}, {"binding": "Its C is near enough to the surface's Al for a long or partial bond.", "closest_bonds": ["adsorbate C (which had bonds to 3 H and 1 Si) to surface Al (which had bonds to 5 O), 2.54 Å"], "energy_from_the_same_zero_eV": -0.9}, {"binding": "It is split into C4H12NSi (bonded to the surface's Al and O) and CH3 (bonded to the surface's Al). Within the adsorbate 1 Si–C bond opened. Within the slab 2 Al–O bonds opened.", "energy_from_the_same_zero_eV": -1.69}], "structure": {"about": "In Å, from the slab's nearest atom, with z along the outward normal.", "cell_ang": [[10.798, 0.0, 0.0], [0.674, 11.272, 0.0], [0.0, 0.0, 30.0]], "adsorbate": ["Si -0.90 0.68 3.00", "C -0.54 0.17 4.78", "H 0.46 0.44 5.13", "H -1.26 0.70 5.42", "H -0.69 -0.90 4.95", "C -0.93 2.55 2.94", "H -0.97 2.96 3.95", "H -1.82 2.89 2.41", "H -0.05 2.98 2.45", "C -2.58 -0.04 2.63", "H -2.99 0.40 1.71", "H -3.25 0.24 3.45", "H -2.57 -1.12 2.55", "C 1.69 0.81 2.31", "N 0.49 -0.02 2.00", "C 0.77 -1.42 2.42", "H 1.62 1.76 1.78", "H 2.57 0.25 2.01", "H 1.77 1.01 3.39", "H 1.02 -1.48 3.48", "H 1.63 -1.79 1.84", "H -0.11 -2.04 2.22"], "nearest_atoms_of_the_slab": ["Al 0.00 0.00 0.00", "O 3.28 -0.77 0.16", "O 1.03 3.35 0.17", "O -3.35 0.56 -0.76", "Al 3.50 1.01 -0.26", "Al -3.12 -1.26 -0.25", "O -1.41 -1.18 0.17", "O 2.80 -3.42 0.17", "O 0.84 -1.71 -0.72", "O 1.61 0.80 -0.74", "Al 1.08 -3.51 -0.24", "O -0.95 1.51 0.17", "Al -0.70 3.27 -0.26", "Al -4.22 2.27 -0.26", "O -5.57 1.10 0.17", "O -3.36 -3.02 0.17", "O 3.26 2.82 -0.75", "O -2.59 3.07 -0.76", "Al 4.15 -2.26 -0.26", "Al 1.47 2.49 -1.52", "O -0.83 -3.70 -0.75", "Al 2.39 4.51 -0.25", "Al 2.30 -0.86 -1.51", "Al -1.83 1.35 -1.51", "O -5.02 -1.46 -0.76", "O -3.14 5.60 0.17", "Al -0.93 -1.96 -1.50", "Al -5.13 0.25 -1.53"]}}, "orbital_levels_from_the_vacuum_eV": {"about": "A thin slab's edges differ from a thick crystal's, and may be those of either face. An empty level within 1.2 eV of the vacuum is left out.", "r²SCAN+rVV10": {"clean_slab_over_the_whole_zone": {"highest_filled": -6.55, "lowest_empty": -1.76}, "free_adsorbate": {"highest_filled": -4.97}, "with_the_adsorbate_on_the_mesh": {"highest_filled": -5.71, "shares_of_those_on_the_adsorbate": [0.0]}}, "HSE06": {"clean_slab_over_the_whole_zone": {"highest_filled": -7.35, "lowest_empty": -1.57}, "free_adsorbate": {"highest_filled": -5.67}, "with_the_adsorbate_on_the_mesh": {"highest_filled": -6.52, "shares_of_those_on_the_adsorbate": [0.0]}}}, "runs_below": "They are those on the slab with its adsorbate, and any that ran out of memory. The references' had like inputs, and are left out with their warnings. The first steps were stopped after six on purpose, which the DFT code can call a failure.", "run_times": ["relaxations with a learned potential, and not DFT (172 atoms): 57 s on one shared H100.", "search for poses with the learned potential PET-MAD-S 1.6.0 and D3 (172 atoms): 1,288 s on 16 vCPUs (Intel Xeon).", "r²SCAN+rVV10 first steps from several poses in the DFT code, 3 runs (172 atoms): 160 to 311 s each on 8 vCPUs (AMD EPYC).", "r²SCAN+rVV10 relaxation, 4 runs (172 atoms): 32 to 160 s each on 8 vCPUs (AMD EPYC).", "r²SCAN+rVV10 single point, 4 runs (172 atoms): 108 to 509 s each on 8 vCPUs (AMD EPYC, Intel Xeon).", "rev-vdW-DF2 and RPBE single points (172 atoms): 38 s on 8 vCPUs (AMD EPYC).", "HSE06 single point (172 atoms): 314 s on 8 vCPUs (AMD EPYC).", "ωB97M-V single point (172 atoms): 761 s on 8 vCPUs (AMD EPYC)."]}